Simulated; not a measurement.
{"formula": "NaSrMnH6", "space_group": "F-43m", "property": "magnetic ground state among collinear orders", "method": {"name": "r²SCAN", "program": "dft", "known_error": "On insulators without a U in our tests, it told rightly whether a magnet has a net moment or is an antiferromagnet in 124 of 135, missed measured ordered moments by 0.4 μB on average, and gave an order to 9 of 22 that really have none. Its competing phases and elements may have used any of our builds. Put on one zero, their energies agreed within 0.13 meV per atom in nine of ten, but about one magnetic run in fifty ended in another state."}, "notes": ["The moments are spins alone, and a site's is that within a sphere whose radius is about 0.4 of its atom's shortest bond."], "caution": "Some of these results are doubtful; see the notes after them.", "structure": {"cell": {"a": 7.4}, "sites": [["Na", "4a", 0, 0, 0], ["Sr", "4b", 0.5, 0.5, 0.5], ["Mn", "4c", 0.25, 0.25, 0.25], ["H", "24g", 0.0277, 0.25, 0.25]], "relaxed_in": "r²SCAN", "starting_structure": "a calculated one, made by putting other elements into a structure from the Materials Project or the Crystallography Open Database and relaxing it with the learned potential PET-OMat"}, "values": {"magnetic_order": "antiferromagnetic", "kind_of_order_is_decided_in_this_method": true, "net_moment_μB_per_formula_unit": 0.0, "site_moments_μB": {"Mn": [1.54, -1.54]}, "list_of_orders_from_another_structure_or_filling": [{"order": "the ground state's order (spins opposed in 2/3 of the Mn–Mn pairs at 5.23 Å and none at 7.40 Å)", "energy_meV_per_magnetic_atom": -200}, {"order": "spins opposed in 2/3 of the Mn–Mn pairs at 5.23 Å and 1/3 at 7.40 Å", "energy_meV_per_magnetic_atom": -2.3}, {"order": "parallel spins", "energy_meV_per_magnetic_atom": 0}, {"order": "spins opposed in half of the Mn–Mn pairs at 5.23 Å and all at 7.40 Å", "energy_meV_per_magnetic_atom": 43}]}, "ground_state": {"method": "r²SCAN", "program": "dft", "energy_above_hull_meV_per_atom": 0}, "notes_on_the_results": {"notes": ["By their coarse meshes of k-points, the list's energies can be several meV off.", "Spins are opposed in 2/3 of the Mn–Mn pairs at 5.23 Å and in none at 7.40 Å. The spins form alternating (100) layers, 3.7 Å apart.", "This is the lowest state found from eight collinear starts. The list's distances and energies, per Mn, are from rougher runs with fewer k-points, on the structure to which parallel spins first relaxed. With the two compared states relaxed and with the full k-points, this state lies 2.6 meV per Mn below parallel spins. The list leaves out the state without moments, which lies at +1521. In the list, the states at −2.3, 0 and +43 are metals.", "Parallel spins gain 215 meV per Mn by a distortion that changes the crystal's symmetry, to which an opposed order led, and the comparison allows for that.", "In its magnetic order, a distortion strains the crystal by up to 2.4% and shifts atoms by up to 0.05 Å, which is averaged out in the structure that is given.", "The list is from before parallel spins gained 215 meV per Mn, so its differences hold much of that gain, and aren't couplings of the spins.", "Without a U, the gap in r²SCAN of a compound with moments on an open d shell can be several times too narrow."]}}